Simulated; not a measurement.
{"formula": "Y2Rh2Si3", "space_group": "Cmcm", "property": "Bader charges", "method": {"name": "r²SCAN, with Bader's analysis of the density", "program": "our DFT code", "known_error": "In our tests on over 100 crystals, our DFT code's and VASP's mean charges of an element differed by 0.01 e in the median, and by about 0.3 e at most, in perchlorates, where our DFT code's match a calculation with all the electrons."}, "notes": ["Sites are numbered by element in the order of the structure's list, and are given only where an element's atoms differ by 0.05 e or more.", "A Bader charge is not an oxidation state: in a salt it's usually smaller, and in an alloy it also counts how the atoms share the space.", "Our own script averages the atoms' charges, and gives any maximum of the density on a bond between two like atoms of a non-metal or metalloid to those atoms.", "Electrons between the atoms, as in an electride, count as an atom's unless the density has a maximum there."], "values": {"mean_charges_e": {"Y": 1.68, "Rh": -0.95, "Si": -0.49}, "charges_of_unlike_sites_e": {"Si1": 0.11, "Si2": -0.78}, "mean_basin_volumes_Å3": {"Y": 14.5, "Rh": 19.3, "Si": 18.4}}, "structure": {"cell": {"a": 4.072, "b": 17.447, "c": 6.906}, "sites": [["Y", "4c", 0, 0.0566, 0.25], ["Y", "4c", 0, 0.8426, 0.25], ["Rh", "8f", 0, 0.3087, 0.5492], ["Si", "4c", 0, 0.2242, 0.25], ["Si", "8f", 0, 0.4386, 0.072]], "relaxed_in": "r²SCAN", "starting_structure": "a calculated one from the Alexandria database"}, "ground_state": {"method": "r²SCAN", "program": "our DFT code", "energy_above_hull_meV_per_atom": 96, "magnetic_order": "none"}, "run_times": {"this_property": ["Our DFT code, r²SCAN single point with Bader charges (14 atoms, 360 k-points): 16 s on 16 vCPUs (Intel Xeon)."]}}